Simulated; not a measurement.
{"formula": "Ti4ZnGa3", "space_group": "Fmmm", "property": "surface energy and work function", "of": {"face": "(1 1 1)", "termination": "half a plane of Zn, with Ti at 0.53 Å beneath it as cut"}, "method": {"name": "r²SCAN on a slab", "program": "dft", "known_error": "In our r²SCAN tests, work functions were 0.2 eV too low on average and up to 0.7 (37 faces of 16 crystals), and five elements' mean surface energies within 21% of measurement; compounds' are untested."}, "notes": ["The surface stress is rough: in our test on one face of a metal, it went from 0.8 to 1.9 N/m with the mesh and the thickness.", "The cut leaves half of one plane on each side, and a face that ends in a whole plane can have very different values.", "The cut breaks 20.6 Ti–Ga (2.77 to 2.80 Å), 13.7 Ti–Zn (2.78 Å), 10.3 Ti–Ti (2.80 to 2.81 Å), 6.9 Zn–Ga (2.78 to 2.81 Å) and 3.4 Ga–Ga (2.81 Å) bonds per nm², for the two new faces together.", "The slab is bare and stoichiometric. A learned potential (PET-OMat) chose its cut and starting positions, from which r²SCAN relaxed it. A reconstruction may have been missed, and no other thickness was tried."], "values": {"surface_energy_J_per_m2": 2.01, "work_function_eV": 3.96, "tensile_surface_stress_averaged_over_directions_N_per_m": 1.8, "outer_atoms_move_out_from_slab_middle_A": {"Zn": -0.14}}, "structure": {"cell": {"a": 5.619, "b": 7.8, "c": 11.215}, "sites": [["Ti", "16j", 0.25, 0.25, 0.1248], ["Zn", "4a", 0, 0, 0], ["Ga", "4b", 0, 0, 0.5], ["Ga", "8i", 0, 0, 0.2478]], "relaxed_in": "r²SCAN", "starting_structure": "a calculated one from the Alexandria database", "slab": {"atoms": 48, "thickness_A": 12.7, "surface_cell": {"a": 6.27, "b": 9.61, "gamma": 74.8}}}, "ground_state": {"method": "r²SCAN", "program": "dft", "energy_above_hull_meV_per_atom": 12, "magnetic_order": "none"}, "notes_on_the_results": {"notes": ["Another cut of this face gives 2.02 J/m², as the mean of its two sides."]}, "run_times": {"this_property": ["The learned potential PET-OMat, first guess at the structure, which DFT may not use (8 atoms): 9 s on 4 vCPUs (AMD EPYC).", "The learned potential PET-OMat, screening and relaxations of candidate slabs, 3 runs (at most 112 atoms): from 28 s (1 face) to 2.4 min (13 faces) on 16 vCPUs (AMD EPYC), summing to 3.5 min.", "r²SCAN relaxation in a fixed cell, 2 runs (48 atoms, cell with vacuum): 37 s (25 k-points, 4 steps) and 54 s (24 k-points, 5 steps) on 16 vCPUs (AMD EPYC).", "r²SCAN single point, 2 runs: 1.7 min (48 atoms, 49 k-points, cell with vacuum) and 1.7 min (8 atoms, 1,617 k-points) on 4 vCPUs.", "r²SCAN single point, 2 runs: 44 s (16 atoms, 864 k-points) and 2.4 min (48 atoms, 54 k-points, cell with vacuum) on 16 vCPUs.", "r²SCAN relaxation in a fixed cell, 3 runs (cell with vacuum): from 50 s (48 atoms, 35 k-points, 4 steps) to 83 s (24 atoms, 48 k-points, 5 steps) on 16 vCPUs (Intel Xeon), summing to 3.1 min.", "r²SCAN single point, 6 runs: from 14 s (8 atoms, 12×12×12 k-mesh) to 2.0 min (24 atoms, 108 k-points, cell with vacuum) on 16 vCPUs (Intel Xeon), summing to 5.3 min.", "Together these used 4.6 vCPU-hours.", "These runs were for 5 cuts of its faces together."]}}